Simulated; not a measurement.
{"formula": "Rb4NaNi3F12", "space_group": "Im-3m", "property": "orbital make-up of the electronic states", "method": {"name": "r²SCAN+U (U = 2.4 eV on Ni), with Löwdin's projections of the states", "program": "our DFT code", "known_error": "In our tests on eleven compounds of Cr to Ni, VASP's U, which acts on other orbitals than our DFT code's, gave the d states 1 to 9 points more of the valence edge, in one made the lowest empty state another band's, and moved the d states' centre up by up to 0.4 eV and the anion's p down by up to 0.6 in the five where those were compared, while another choice of orbitals often changes a share by 10 to 60% of itself."}, "notes": ["Our DFT code projects the states on free atoms' orbitals, made orthogonal by Löwdin's method, and our own script averages over energy, so counts and shares are approximate.", "A shell's centre is the mean energy of the middle 80% of its filled states, over all its element's atoms, and its marks are the means around their 10% and 90% points. Its count includes its share of the bonds, so a formally empty shell has one too.", "What a shell has below the lowest energy that is counted, as in the 2s bands of N, O and F, is left out, so its count can be short.", "Energies are from the Fermi level, and states are counted down to −12 eV, or −17 for Rb 4p. A shell may have gaps between its marks, so its centre is a mean and needn't be a level. Weight in a distant band can pull a mark far out, and the centre too.", "The U lowers the filled states of the shell that it acts on and raises the empty ones, so these figures depend on its size.", "Densities of states are of both spins, and are converged to about 5%, except beside narrow peaks and in dips. Those at the Fermi level are averaged over about 0.1 eV, so beside a steep edge they take in its tail.", "The empty d shell of Rb isn't projected on, though those of Ca, Sr and Ba are. So the other atoms' figures take in part of that weight, and can read up to about a fifth higher than they would beside one of those three.", "The rest of the states lies in shells that aren't named, such as most elements' outer s, or in no orbital, as between the atoms. Most metals' empty p shells aren't projected on, so their neighbours' counts and shares take in part of that weight.", "These states are calculated without spin–orbit coupling, which would split Rb 4p.", "The remaining notes are on the crystal's structure and ground state.", "A non-collinear magnetic order, of which none was calculated, may be lower.", "r²SCAN+U can choose the wrong magnetic order, or give one to a crystal that really has none."], "caution": "The crystal's structure or ground state is in some doubt; see the notes after the results.", "structure": {"cell": {"a": 8.229}, "sites": [["Rb", "8c", 0.25, 0.25, 0.25], ["Na", "2a", 0, 0, 0], ["Ni", "6b", 0, 0.5, 0.5], ["F", "12d", 0.25, 0, 0.5], ["F", "12e", 0.2715, 0, 0]], "relaxed_in": "r²SCAN+U (U = 2.4 eV on Ni)", "starting_structure": "a calculated one from the Alexandria database"}, "values": {"filled_shells": {"Rb 4p": {"electrons_per_atom": 6.0, "centre_eV": -7.73, "lower_mark_eV": -7.9, "upper_mark_eV": -7.0}, "Ni 3d": {"electrons_per_atom": 8.0, "centre_eV": -2.56, "lower_mark_eV": -4.9, "upper_mark_eV": -0.8}, "F 2p": {"electrons_per_atom": 5.7, "centre_eV": -2.62, "lower_mark_eV": -4.6, "upper_mark_eV": -1.2}}, "states_at_the_fermi_level_per_eV_per_atom": 0.23, "mean_states_per_eV_per_atom_in_ranges_from_the_fermi_level": {"−1.5 to 0 eV": 0.67, "−0.3 to 0 eV": 0.17, "0 to 0.3 eV": 0.17, "0 to 1.5 eV": 0.033}, "shares_at_the_fermi_level_percent": {"F 2p": 57, "Ni 3d": 41, "the rest": 2}, "states_at_the_fermi_level_per_eV_per_atom_of_its_element": {"Ni 3d": 0.63, "F 2p": 0.22}}, "ground_state": {"method": "r²SCAN+U", "program": "our DFT code", "energy_above_hull_meV_per_atom": 20, "magnetic_order": "antiferromagnetic"}, "notes_on_the_results": {"notes": ["Within 1.5 eV of the Fermi level the density of states, per eV and atom and averaged over about 0.1 eV, is highest (1.52) at −1.30 eV. It stays above half of that from −2.48 to −1.18 eV, which reaches beyond those 1.5 eV. Within 1.5 eV of the Fermi level it is lowest (0.000) at the upper end of that range.", "The remaining notes are on the crystal's structure and ground state.", "In its magnetic order, a distortion strains the crystal by up to 0.8% and shifts atoms by up to 0.01 Å, which is averaged out in the structure that is given.", "The electrons with a U may settle in several states, and this is the lowest that a search found in this cell.", "The ground state's Fermi level lies about 0.2 eV below a gap of about 3.3 eV, with 2 holes between them for every 40 atoms. A functional without exact exchange, or a high symmetry, can spread out a carrier that the real crystal traps.", "The crystal comes out as a metal with its U, which suits insulators: a U favours moments, and an order of charges or orbitals that would open a gap can be missed."]}, "run_times": {"this_property": ["Our DFT code, r²SCAN+U single point with density of states (40 atoms, 5×5×5 k-mesh, 8×8×8 k-mesh for the density of states, spin-polarised): 5.5 min on 16 vCPUs (Intel Xeon)."]}}